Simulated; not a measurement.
{"formula": "La4SnPTe2", "space_group": "P2/m", "property": "orbital make-up of the electronic states", "method": {"name": "r²SCAN+rVV10, with Löwdin's projections of the states", "program": "our DFT code", "known_error": "In our tests on 61 crystals, our DFT code and VASP agreed within 0.05 eV on a centre and 1 point on a share nine times in ten, but another choice of orbitals often changes a share by 10 to 60% of itself, and typically moves a centre by 0.1 eV, or by 0.3 for an early metal's d and 0.7 for a metal's p."}, "notes": ["Our DFT code projects the states on free atoms' orbitals, made orthogonal by Löwdin's method, and our own script averages over energy, so counts and shares are approximate.", "A shell's centre is the mean energy of the middle 80% of its filled states, over all its element's atoms, and its marks are the means around their 10% and 90% points. Its count includes its share of the bonds, so a formally empty shell has one too.", "Energies are from the Fermi level, and states are counted down to −12 eV, or −17 for La 5d, Sn 5s, Sn 5p, P 3p, Te 5s and Te 5p. A shell may have gaps between its marks, so its centre is a mean and needn't be a level. Weight in a distant band can pull a mark far out, and the centre too.", "Densities of states are of both spins, and are converged to about 5%, except beside narrow peaks and in dips. Those at the Fermi level are averaged over about 0.1 eV, so beside a steep edge they take in its tail.", "The rest of the states lies in shells that aren't named, such as most elements' outer s, or in no orbital, as between the atoms. Most metals' empty p shells aren't projected on, so their neighbours' counts and shares take in part of that weight.", "The d shell of La is wide enough to take in part of the neighbours' states, so its weight in the filled states and at the Fermi level can be too high.", "The f shell of La is empty in the free atom, so its count is mixed in from other states, and its weight in the filled states and at the Fermi level depends much on the projection.", "These states are calculated without spin–orbit coupling, which would split Sn 5p and Te 5p."], "values": {"filled_shells": {"La 5d": {"electrons_per_atom": 2.0, "centre_eV": null, "lower_mark_eV": null, "upper_mark_eV": -0.7}, "La 4f": {"electrons_per_atom": 0.2, "centre_eV": -1.98, "lower_mark_eV": -4.7, "upper_mark_eV": -0.4}, "Sn 5s": {"electrons_per_atom": 1.3, "centre_eV": -6.85, "lower_mark_eV": -7.0, "upper_mark_eV": -6.0}, "Sn 5p": {"electrons_per_atom": 3.0, "centre_eV": -1.28, "lower_mark_eV": -2.3, "upper_mark_eV": -0.9}, "P 3p": {"electrons_per_atom": 3.9, "centre_eV": -2.52, "lower_mark_eV": -3.3, "upper_mark_eV": -2.1}, "Te 5s": {"electrons_per_atom": 1.6, "centre_eV": -11.81, "lower_mark_eV": -12.0, "upper_mark_eV": -11.6}, "Te 5p": {"electrons_per_atom": 4.4, "centre_eV": -3.54, "lower_mark_eV": -4.3, "upper_mark_eV": -2.5}}, "states_at_the_fermi_level_per_eV_per_atom": 0.33, "mean_states_per_eV_per_atom_in_ranges_from_the_fermi_level": {"−1.5 to 0 eV": 0.53, "−0.3 to 0 eV": 0.27, "0 to 0.3 eV": 0.46, "0 to 1.5 eV": 0.81}, "shares_at_the_fermi_level_percent": {"La 5d": 73, "La 4f": 10, "Sn 5p": 6, "Te 5p": 4, "P 3p": 2, "the rest": 4}, "states_at_the_fermi_level_per_eV_per_atom_of_its_element": {"La 5d": 0.48, "La 4f": 0.067, "Sn 5s": 0.002, "Sn 5p": 0.15, "P 3p": 0.045, "Te 5s": 0.002, "Te 5p": 0.058}}, "structure": {"cell": {"a": 7.793, "b": 4.503, "c": 7.912, "beta": 109.15}, "sites": [["La", "2m", 0.2675, 0, 0.7755], ["La", "2n", 0.2535, 0.5, 0.2328], ["Sn", "1a", 0, 0, 0], ["P", "1e", 0.5, 0.5, 0], ["Te", "1f", 0, 0.5, 0.5], ["Te", "1g", 0.5, 0, 0.5]], "relaxed_in": "r²SCAN+rVV10", "starting_structure": "a calculated one from the Alexandria database"}, "ground_state": {"method": "r²SCAN+rVV10", "program": "our DFT code", "energy_above_hull_meV_per_atom": 27, "magnetic_order": "none"}, "notes_on_the_results": {"notes": ["Part of La 5d lies far down, among the s bands, which pull its lower mark down to −7.5 eV, and can pull its centre too, which comes out at −2.62 eV, so neither is given as a value.", "Within 1.5 eV of the Fermi level the density of states, per eV and atom and averaged over about 0.1 eV, is highest (2.24) at the upper end of that range. Within 1.5 eV of the Fermi level it is lowest (0.10) at −0.55 eV."]}, "run_times": {"this_property": ["Our DFT code, r²SCAN+rVV10 single point with density of states (8 atoms, 200 k-points, 1,215-point k-mesh for the density of states): 45 s on 16 vCPUs (AMD EPYC)."]}}